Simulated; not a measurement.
{"formula": "La2NiO4", "space_group": "P4_2/ncm", "property": "band gap and magnetic moments under pressure", "method": {"name": "r²SCAN+U (U = 2.4 eV on Ni), from cells of slightly less and more volume with the shape and atoms relaxed, at 0 K", "program": "dft", "known_error": "In our tests of r²SCAN on nine mostly stiff crystals without moments, the gap's dE/d ln V was on average 1.0 eV from the measured one and its dE/dP 7 meV per GPa, though a soft crystal's error per GPa can be many times that, and those tests say nothing of a magnet's slopes."}, "notes": ["The remaining notes are on the crystal's structure and ground state.", "In our tests on oxides of divalent Mn or Ni, the gap in r²SCAN with a U was mostly too narrow, by up to 1.8 eV.", "r²SCAN+U can choose the wrong magnetic order, or give one to a crystal that really has none."], "caution": "Some of these results are doubtful; see the notes after them.", "values": {"gap_slope_with_pressure_meV_per_GPa": null, "gap_slope_with_log_volume_eV": null, "least_direct_gap_slope_with_log_volume_eV": null, "log_moment_slope_with_log_volume": 0.08, "hydrostatic_bulk_modulus_GPa": 134}, "structure": {"origin_choice": 2, "cell": {"a": 5.549, "c": 12.436}, "sites": [["La", "8i", 0.0103, 0.0103, 0.1366], ["Ni", "4c", 0, 0, 0.5], ["O", "4a", 0.75, 0.25, 0], ["O", "4e", 0.25, 0.25, 0.4802], ["O", "8i", 0.0392, 0.0392, 0.6778]], "relaxed_in": "r²SCAN+U (U = 2.4 eV on Ni)", "starting_structure": "a measured one from the Crystallography Open Database"}, "ground_state": {"method": "r²SCAN+U", "program": "dft", "energy_above_hull_meV_per_atom": 10, "band_gap_eV": 2.53, "magnetic_order": "antiferromagnetic"}, "notes_on_the_results": {"notes": ["With 2% less and more volume (steps of 0.02 in ln V), and the shape and atoms relaxed, in the same magnetic order, the pressure changes by +2.79 and −2.58 GPa, which is a bulk modulus of 134 GPa. Each 1% of volume changes a by 0.41% and c by 0.19%.", "The r²SCAN+U gap changes by −217 meV when squeezed and by +180 meV when stretched. Those make no single slope. The squeezed side alone gives a dE/d ln V of 10.84 eV and the stretched side 8.98, and neither counts as a result.", "The least direct gap changes by −190 meV when squeezed and by +156 meV when stretched. Those make no single slope. The squeezed side alone gives a dE/d ln V of 9.51 eV and the stretched side 7.82, and neither counts as a result.", "The integral of the spin density's size, which is 0.28 μB per atom, changes by −0.18% when squeezed and by +0.16% when stretched, so d ln m/d ln V is 0.08."]}, "run_times": {"this_property": ["r²SCAN+U relaxation in a fixed cell, 6 runs (28 atoms, 100 k-points, spin-polarised): from 87 s (3 steps) to 6.6 min (5 steps) on 16 vCPUs (AMD EPYC), summing to 22 min.", "r²SCAN+U single point with band energies, 3 runs (28 atoms, 100 k-points, bands at 40 k-points, spin-polarised): 36 s to 1.8 min each on 16 vCPUs, summing to 3.1 min.", "Together these used 6.7 vCPU-hours."]}}